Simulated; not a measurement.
{"formula": "Sc2Fe3Ga4", "space_group": "Fmmm", "property": "magnetic moments under pressure", "method": {"name": "r²SCAN, from cells of slightly less and more volume with the shape and atoms relaxed, at 0 K", "program": "dft", "known_error": "In our tests of r²SCAN on three strongly magnetic metals, the net moment's fall with pressure was within 12% of the measured one in two of them, but three times too small in YFe₂, and in 29 crystals whose d ln m/d ln V was 1 or more, another meta-GGA found no magnetic order in half, and typically differed by a factor of two in the rest."}, "notes": ["The remaining notes are on the crystal's structure and ground state.", "r²SCAN puts the magnetic metals Cr, Fe and Co too low in energy beside many of their compounds, so one that has been made can seem unstable, most of all where that element is among its competing phases.", "r²SCAN can give a metal moments that are too large, or that the real one lacks, and can choose the wrong order."], "structure": {"cell": {"a": 5.084, "b": 8.693, "c": 12.535}, "sites": [["Sc", "8i", 0, 0, 0.3773], ["Fe", "4a", 0, 0, 0], ["Fe", "8e", 0.25, 0.25, 0], ["Ga", "16m", 0, 0.1684, 0.1657]], "relaxed_in": "r²SCAN", "starting_structure": "a calculated one from the Alexandria database"}, "values": {"log_moment_slope_with_log_volume": 0.87, "hydrostatic_bulk_modulus_GPa": 105}, "ground_state": {"method": "r²SCAN", "program": "dft", "energy_above_hull_meV_per_atom": 61, "magnetic_order": "ferromagnetic"}, "notes_on_the_results": {"notes": ["With 2% less and more volume (steps of 0.02 in ln V), and the shape and atoms relaxed, in the same magnetic order, the pressure changes by +2.20 and −2.02 GPa, which is a bulk modulus of 105 GPa. Each 1% of volume changes a by 0.38%, b by 0.31% and c by 0.31%.", "The integral of the spin density's size, which is 1.04 μB per atom, changes by −1.74% when squeezed and by +1.75% when stretched, so d ln m/d ln V is 0.87. The net moment changes by −0.109 and +0.097 μB per formula unit."]}, "run_times": {"this_property": ["r²SCAN relaxation in a fixed cell, 8 runs (9 atoms, 720 k-points, spin-polarised): from 14 s to 57 s (both of those: 2 steps) on 16 vCPUs, summing to 3.7 min."]}}